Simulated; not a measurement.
{"film": "TiSi", "face": "TiSi(210)", "precursor": "Ti(C6H6)2", "co_reactants": ["SiH3N(CH3)2"], "abbreviations": {"C6H6": "benzene, C6H6"}, "about": "A calculated cycle of thermal atomic layer deposition (ALD), in growth on one face of the film itself, so it says nothing of nucleation on another material. Its values are calculated, and use a measurement only where they say so. The precursor and the process may never have been tried, and volatility wasn't calculated. * marks an adsorbed species, (g) a gas and (s) a solid. Formulas show which atoms are joined, and no multiple bonds.", "caveat": "In rev-vdW-DF2's tests of this slab with Cl, CO and an adatom, a finer k-mesh than the energies' moved an energy of adsorption by up to 0.005 eV (0.3%), a wider cell (where the site was the same) by 0.006 eV (0.4%), and more held layers by 0.03 eV (1.6%), where the percentages are of those energies' mean size.", "series": ["Thermal ALD on TiSi(210) with SiH3N(CH3)2, in which the metal's precursor changes", "Thermal ALD on TiSi(210) from Ti(C6H6)2, in which the co-reactant changes", "Thermal ALD from Ti(C6H6)2 and SiH3N(CH3)2, in which the film or its face changes"], "conditions": "Ti(C6H6)2 at 10 Pa for 2 s, then SiH3N(CH3)2 at 100 Pa for 10 s, each followed by 5 s in vacuum.", "method": {"slab": "The slab was cut from the crystal at rev-vdW-DF2's lattice (a = 6.520, b = 3.632, c = 4.994 Å), and is 8.2 Å thick, with its lowest 56% of atoms held and Si outermost. In rev-vdW-DF2 it had the lowest surface energy of 38 endings of 9 low-index faces that aren't polar, each in its smallest cell, at chemical potentials midway between those of the film's equilibria with its two neighbouring solids.", "dft": "Plane-wave PAW DFT in our DFT code. Each adsorbed fragment and each step was calculated alone on a slab about 11 to 14 Å wide. Learned potentials proposed poses and paths, and rev-vdW-DF2 gave the structures and the adsorbates' harmonic vibrations. r²SCAN+rVV10, optB88-vdW and RPBE are single points on those. optB88-vdW is close kin to rev-vdW-DF2, so their agreement shows little. RPBE has no dispersion, and can leave a molecule unbound on those structures, which acts as a false barrier to its landing, so its kinetics means little for bulky precursors.", "network": "The steps were listed by rule: the loss of each ligand, the scissions of small fragments, chosen transfers of H and of ligands, and the ways to volatile products. A step outside that list may be faster. A metal complex or silane that any of our cycles doses is taken only in the pose in which it lands, even where a step makes it on the face. Some have a form that is lower by 0.2 to about 2 eV, so such a step can be far too slow. A larger ligand breaks down only by the one or two routes that a rough search with the learned potential PET-MAD found easiest, and takes H in one order. That choice matters: for one Ru precursor, adding other cycles' carbon fragments cut the growth 7 to 600 times, and the precursor's own deposition thousands of times.", "rates": "Harmonic transition-state theory, on the adsorbates' own modes less a saddle's lowest, with those under 50 cm⁻¹ raised to that, and ideal gases with their full entropy. There's no tunnelling, and equivalent paths count once. Diffusion and a molecule's landing in its adsorbed state are assumed to have no barrier. An atom joins or leaves a solid, with no barrier, as a bare adatom. On a flat face a lone one usually lies well above the solid, so the last ligand may leave more easily at a real step or island. A metal atom can also do so with one of the face's O, as at a kink, and in a further run with one halogen. Either can give etching, which may or may not be real. Where DFT's layers of a compound film's own elements, or of Al or Zn, gather into islands, atoms also pass straight between those and the solids, which can speed etching as well as growth, though a step's values are a lone adatom's. Other atoms first have to leave theirs.", "simulation": "Our own mean-field rate equations, with 15 sites a nm² and nothing fitted to measurements, ran from the clean face for up to 100 cycles. Residues can go on building up for thousands, so even a growth that isn't marked as still changing may later fall, or stop. By-products never return, one with a metal, Si or B but no C or H leaves no faster than its vapour pressure in that functional allows (where it isn't also a reactant, and the calculated solids and 100 Pa of O2 can make it up; RPBE's is often many powers of ten above the others', and can give false etching), and the face keeps its structure. In a cycle, residues stay on top and block the face, and a solid that their chemical potentials favour is only noted. The precursor was also run by itself, on the steps that all its cycles on this face share, and once more with its metal's carbides, nitrides, oxides and phosphides free to grow and one atomic layer of the film within reach. Any carbon of its own can also become graphite, with no barrier, in a third such run, and in no other. In those three its own O, and its N except on a nitride, are crowded as its other fragments are. No other solid has a surface of its own, so the model can miss the growth of an oxide that ends a real window. The cycles ended sooner only where they repeated exactly, or were very slow to integrate. Any others are marked as still changing if their deposit varied by over 5% plus 0.005 atoms a nm² in the last 30, unless they swing. A swing's mean can depend on the time steps. The metal and each calculated compound of the film's two elements can grow, with no barrier to nucleation or to mixing, though a bare metal atom reaches a compound only through its pure solid, and one atomic layer of the earlier film can react in each cycle, or in the whole of a reactant's run by itself. Many windows rest on that depth. Si or B that nothing takes up stays adsorbed, so its dose limits itself by assumption. Bare foreign adatoms that are under 1e-20 a site name no solid, unless the face also holds islands of them, or bare carbon chains.", "crowding": "A fragment's binding weakens as in DFT's layers of it, or of one with the same two or more atoms other than H, and steeply beyond the densest, which a small cell can make too sharp for a large ligand. Any other, and NH3, is raised by the layer's spreading pressure times its van der Waals footprint, and if it's volatile by at most its binding. Any attraction in DFT's layers is left out, unless single atoms gather into islands. A gas with a calculated vapour pressure counts as volatile above 1e-4 Pa, a sharp switch that can itself start or stop the growth. Only this cycle's own layers lend their curves, so another cycle on this face may crowd the same fragment differently. A molecule that may lie on top of the layer takes almost no room, so one that evaporates slowly can pile up past a layer. A metal complex's saddle is raised as its reactants are, and any other by the mean of its two sides. There are no hydrogen bonds between unlike species, so NH3 and H2O are hindered too much. In 5678 of our rev-vdW-DF2 calculations of a fragment or a saddle in a layer of another, made after this rule was chosen, the mean rise was 0.52 eV, and 0.80 eV by this rule, whose mean error was 0.50 eV (77% of the rises' mean size). 40% of those layers were of O, CO, Cl or F, and 75% on pure metals. A full layer can jam, since a step's products need their whole size in it, which can give a false lack of growth. Growth can be very sensitive to those sizes: making one residue 7% smaller cut one cycle's a hundredfold, and giving fragments that differ only in H their own sizes, in place of one, moved some onsets by over 200 K, in several functionals alike. The model also assumes that H crowds only H, that bare metal atoms crowd only each other, that a co-reactant's own O, N, halogen, Si, B, Al or Zn species crowd only each other (but for O beside a halide or oxide precursor), and that all the rest crowd each other. In DFT's layers those groups do crowd each other. The assumption stands in for a real layer's defects and for reactions on top of it, so the groups' amounts can add up to more than a real face holds. One further run has a single group. Where a layer was calculated in two cells, and its lone fragment binds more strongly in the wider one than in the narrower, that gain is left out, as is any smaller repulsion."}, "checks_against_measurements": ["This model missed our pass mark against published processes (70% of each outcome right, and temperatures within 50 K, better than guessing their median and 75% in order). So did an earlier version, whose cases guided its changes. It ran at its own doses, on flat faces, and is fitted to no case, but wasn't built blind to any. Growth counted, self-limited or not, at any temperature that the paper tried, unless one foreign solid stayed favoured. The figures are rev-vdW-DF2's. Its new cases are too few for a pass. Of 6 processes that grew the metal, it grew it in 3, but all of those are just old cases with one more dose. In 6 that grew an oxide or a nitride, it grew no metal, but nothing else either. For 7 precursors, its temperatures of decomposition were a mean 219 K from the published ones (42% of the absolute temperature; +162 K with its sign), or 120 K (23%; +40 K) if their carbon can become graphite, against 85 K for guessing their median. Many of the published ones are only upper bounds, and one is disputed. On the old cases, which are no test of the changes, it grew the metal in 19 of the 24 that did (RPBE in 4, and rev-vdW-DF2 in 2 if every adsorbate crowds every other), and wrongly in 3 of the 11 that didn't. It was off by 78 K (16%; +58 K) in 18 lowest reported temperatures of growth, against 47 K for guessing, and by 267 K (50%; +255 K) in 8 of decomposition, or 126 K (24%; +37 K) with graphite, against 86 K. Temperatures outside 50 to 650 °C count as those ends, and without graphite 9 of the 15 precursors didn't decompose below 650 °C. Most of the processes that grew the metal burn the ligands of Ru, Rh or Ir, and none confirms the model's growth from a chloride, or of a silicide or an aluminide.", "The model also missed our pass mark on published processes for Co, Cu, Ni, Pt, W and four nitrides, with no silicide or aluminide among them. They were listed beforehand, but the model was then changed after runs on closely related cycles, and a few weren't calculated. In rev-vdW-DF2 it grew the metal in 13 of 15 that did (7 if every adsorbate crowds every other, and 4 in RPBE), though two of those were only a Cu precursor's own decomposition. The count stayed at 13 until more of nitrogen's steps were added, which made it 14, but that came after these results had been seen, so the gain is no test. It grew the metal in just 2 of 12 more that had been set aside as poorer tests. It grew a conducting nitride in 2 of 10 that did, and only from 450 °C. Of 28 that gave an oxide, another nitride or nothing, it wrongly grew the conductor in 11 (4 with that crowding), and nothing in 14. With O₂ or O₃ as the only co-reactant, all 12 processes of Co, Cu, Ni and W really gave oxides, but it gave the metal in 7. It was off by a mean 122 K (23% of the absolute temperature; +89 K with its sign) in 11 lowest reported temperatures of growth, most of all on the nitrides, against 79 K for guessing their median. In 11 temperatures of decomposition, many only bounds and none on Cu or Ni, it was off by 264 K (51%; +264 K), or 135 K (26%; +84 K) with graphite, against 66 K. Those figures count as 650 °C the 2 that didn't grow below that, and the 7 that didn't decompose (1 with graphite).", "Against the tabulated enthalpies of 26 whole reactions of 12 precursors (halides, carbonyls and RuO₄), for each molecule of precursor, the mean absolute error was 1.57 eV (47% of the mean size) in rev-vdW-DF2, 1.59 (47%) in r²SCAN+rVV10, 1.94 (57%) in optB88-vdW and 1.76 (52%) in RPBE. Every one was too far uphill in every method, so the methods' spread doesn't show this error. VASP repeated three of them in all but RPBE, and was a further 0.05 to 0.36 eV uphill (2% to 13% of the error). In rev-vdW-DF2, 93 differences between them of over 0.3 eV (5.1 on average) were 15% off, and 95% had the right sign. So rev-vdW-DF2 missed our pass mark (0.5 eV and 15%). For 3 that burn two precursors' ligands, the mean absolute error was 5.53 eV (8.9% of the mean size) in rev-vdW-DF2, 4.46 (7.1%) in r²SCAN+rVV10, 5.67 (9.1%) in optB88-vdW and 4.88 (7.8%) in RPBE. So rev-vdW-DF2 missed our pass mark (the same).", "Against 15 barriers of small molecules on Ru, Rh, Ir and NiAl, derived from measurements (three are those of functionals that match molecular beams, one of them RPBE), the mean absolute error was 0.41 eV (46% of the mean size) in rev-vdW-DF2, 0.50 (55%) in r²SCAN+rVV10, 0.35 (39%) in optB88-vdW and 0.16 (18%) in RPBE. On average rev-vdW-DF2 put the 7 from the gas 0.56 eV (77%) too low, the 5 splittings on the surface 0.29 eV (31%) too low and the 3 recombinations 0.28 eV (22%) too high. In rev-vdW-DF2, 29 differences between them of over 0.2 eV (0.87 on average) were 58% off, and 86% had the right sign. So rev-vdW-DF2 missed our pass mark (0.2 eV and 25%, with differences under 50% off and 85% right in sign). RPBE met it. Trends between faces are barely tested. No measured case had a halogen, a precursor or a large ligand, or was on Mo or a silicide.", "Against 9 binding energies of H, O and small molecules on Ru, Rh and Ir, derived from measurements, the mean absolute error was 0.33 eV (29% of the mean size) in rev-vdW-DF2, 0.49 (43%) in r²SCAN+rVV10, 0.33 (29%) in optB88-vdW and 0.29 (25%) in RPBE. In rev-vdW-DF2, all of them were too strong. RPBE's error is mostly that of NH₃ and two alkanes, which it binds too weakly or not at all. In rev-vdW-DF2, 7 differences between them of over 0.2 eV (0.61 on average) were 25% off, and 100% had the right sign. So rev-vdW-DF2 missed our pass mark (0.2 eV and 25%, with differences under 50% off and 85% right in sign). Trends between faces are barely tested. No measured case had a halogen, a precursor or a large ligand, or was on Mo or a compound."], "this_network": {"fragments": 82, "steps": {"with a saddle": 112, "with no saddle on their lowest proposed path": 1, "with an estimated top": 1}, "layers": 16}, "how_steps_are_given": "Each functional's list is the reaction energy and the barrier (electronic, in eV), and log10 of the rate constant per second at 200, 300 and 400 °C. All are for the bare face, and count from reactants that lie apart, so crowding changes them. A rate is the constant times each reactant's coverage, and a landing's is for one site at its dose's pressure. The bonds and the prefactor are rev-vdW-DF2's, and the prefactor goes with the electronic barrier at 300 °C. The lists of fastest steps rank only scissions, chosen transfers and desorption, and not additions or most other reverse steps, which may be faster.", "cycle": {"simulation": "rev-vdW-DF2's at 400 °C", "outcome": "no growth of TiSi, with solid C favoured", "route": "A closed route for one unit of film, which doesn't run at any useful rate. It's pieced together from the commonest steps in any of that simulation's cycles, with a preference for taking up a co-reactant and for ordinary by-products.", "net": {"reaction": "Ti(C6H6)2(g) + SiH3N(CH3)2(g) → TiSi(s) + 2 C6H6(g) + CH3NCH2(g) + 2 H2(g)", "electronic energy, and free energy at 200, 300 and 400 °C with each gas at 1 bar, in eV": {"rev-vdW-DF2": [-0.15, -2.14, -2.51, -2.88], "r²SCAN+rVV10": [0.03, -1.96, -2.33, -2.7], "optB88-vdW": [-0.08, -2.06, -2.43, -2.8], "RPBE": [-0.75, -2.74, -3.1, -3.47]}, "agreement": "The functionals agree on the sign at 300 °C, where they differ by up to 0.77 eV, or 30% of its mean size.", "by_other_methods": {"about": "Enthalpy at 298 K, partly from measurement. The gases and the solid's free atoms are in each method, in Gaussians, with rev-vdW-DF2's vibrations. The atoms condense by their elements' measured enthalpies of sublimation (CRC Handbook, 2000), and a compound forms from its elements in rev-vdW-DF2. It has no spin–orbit coupling, whose lowering of a heavy atom would put deposition further downhill. No rate or simulation uses it. Against the tabulated enthalpies of 12 reductions of gaseous halides and oxides by H₂, the mean absolute error was 0.46 eV (20% of the mean size) in ωB97M-V, 0.55 (23%) in ωB97M(2) and 0.35 (15%) in CCSD(T). So ωB97M-V missed our pass mark (0.5 eV and 15%). On the 26 reactions by which the slabs' methods were checked, the mean absolute error was 0.72 eV (21% of the mean size) in ωB97M-V, 0.85 (25%) in ωB97M(2) and 0.32 (9.4%) in CCSD(T). On the 3 that burn ligands, the mean absolute error was 1.68 eV (2.7% of the mean size) in ωB97M-V, 1.68 (2.7%) in ωB97M(2) and 0.32 (2.1%) in CCSD(T) (on the 1 that gave a value). No scored case had Rh or Ir.", "enthalpy_at_25_°C_eV": {"CCSD(T)": -0.26, "ωB97M-V": -1.11, "ωB97M(2)": -0.34}}}, "doses": [{"dose": "Ti(C6H6)2", "sum": "Ti(C6H6)2(g) → Ti(cyclo[CCHCHCHCHCH])* + CCHCHCHCC* + 2 H2(g)", "steps": [{"step": "Ti(C6H6)2(g) → Ti(C6H6)2*", "rev-vdW-DF2": [-1.03, 0.0, 3.8, 3.7, 3.7], "r²SCAN+rVV10": [-1.09, 0.0, 3.8, 3.7, 3.7], "optB88-vdW": [-1.11, 0.0, 3.8, 3.7, 3.7], "RPBE": [0.09, 0.09, -1.6, -1.2, -0.8]}, {"step": "Ti(C6H6)2* → Ti(cyclo[CCHCHCHCHCH])(C6H6)* + H*", "rev-vdW-DF2": [-0.67, 0.26, 10.1, 10.3, 10.4], "r²SCAN+rVV10": [-0.58, 0.38, 8.8, 9.3, 9.6], "optB88-vdW": [-0.49, 0.39, 8.6, 9.1, 9.4], "RPBE": [0.49, 1.09, 1.2, 3.0, 4.2], "bonds_at_the_saddle": "C–H 1.46 Å", "log10_prefactor": 12.6}, {"step": "Ti(cyclo[CCHCHCHCHCH])(C6H6)* → Ti(C6H6)* + cyclo[CCHCHCHCHCH]*", "rev-vdW-DF2": [0.04, 0.35, 8.5, 9.2, 9.6], "r²SCAN+rVV10": [-0.05, 0.35, 8.5, 9.1, 9.6], "optB88-vdW": [-0.07, 0.32, 8.7, 9.4, 9.8], "RPBE": [-0.43, 0.31, 8.8, 9.5, 9.9], "bonds_at_the_saddle": "Ti–C 3.23 Å", "log10_prefactor": 12.2}, {"step": "Ti(C6H6)* → Ti(cyclo[CCHCHCHCHCH])* + H*", "rev-vdW-DF2": [-0.08, 1.06, 2.8, 4.5, 5.7], "r²SCAN+rVV10": [-0.05, 1.14, 1.9, 3.8, 5.2], "optB88-vdW": [0.06, 1.11, 2.3, 4.1, 5.4], "RPBE": [0.33, 1.15, 1.8, 3.7, 5.1], "bonds_at_the_saddle": "C–H 1.71 Å", "log10_prefactor": 13.8}, {"step": "cyclo[CCHCHCHCHCH]* → cyclo[CCCHCHCHCH]* + H*", "rev-vdW-DF2": [0.36, 0.97, 4.4, 6.0, 7.1], "r²SCAN+rVV10": [0.41, 1.06, 3.4, 5.1, 6.4], "optB88-vdW": [0.44, 1.01, 4.0, 5.6, 6.7], "RPBE": [0.45, 0.95, 4.6, 6.1, 7.2], "bonds_at_the_saddle": "C–H 1.68 Å", "log10_prefactor": 14.4}, {"step": "cyclo[CCCHCHCHCH]* → CCHCHCHCHC*", "rev-vdW-DF2": [-0.08, 1.04, 2.7, 4.5, 5.8], "r²SCAN+rVV10": [-0.1, 1.18, 1.2, 3.3, 4.8], "optB88-vdW": [-0.04, 1.09, 2.2, 4.1, 5.4], "RPBE": [0.34, 1.28, 0.1, 2.4, 4.0], "bonds_at_the_saddle": "C–C 1.90 Å", "log10_prefactor": 13.6}, {"step": "CCHCHCHCHC* → CCHCHCHCC* + H*", "rev-vdW-DF2": [0.48, 1.33, 0.8, 3.0, 4.6], "r²SCAN+rVV10": [0.55, 1.43, -0.2, 2.2, 3.9], "optB88-vdW": [0.51, 1.41, 0.0, 2.3, 4.0], "RPBE": [0.61, 1.41, 0.0, 2.3, 4.0], "bonds_at_the_saddle": "C–H 1.63 Å", "log10_prefactor": 14.7}, {"step": "2 H* → H2*", "times": "2", "rev-vdW-DF2": [0.11, 0.74, 6.3, 7.6, 8.5], "r²SCAN+rVV10": [0.14, 0.79, 5.8, 7.2, 8.2], "optB88-vdW": [0.07, 0.74, 6.3, 7.6, 8.6], "RPBE": [-0.01, 0.69, 6.8, 8.0, 8.9], "bonds_at_the_saddle": "H–H 1.36 Å", "log10_prefactor": 14.1}, {"step": "H2* → H2(g)", "times": "2", "rev-vdW-DF2": [0.38, 0.38, 11.3, 11.9, 12.2], "r²SCAN+rVV10": [0.42, 0.42, 10.9, 11.5, 12.0], "optB88-vdW": [0.36, 0.36, 11.6, 12.1, 12.4], "RPBE": [0.17, 0.17, 13.0, 13.1, 13.1], "log10_prefactor": 15.2}]}, {"dose": "SiH3N(CH3)2", "sum": "Ti(cyclo[CCHCHCHCHCH])* + SiH3N(CH3)2(g) + CCHCHCHCC* → TiSi(s) + 2 C6H6(g) + CH3NCH2(g)", "steps": [{"step": "Ti(cyclo[CCHCHCHCHCH])* → Ti* + cyclo[CCHCHCHCHCH]*", "rev-vdW-DF2": [1.95, 2.17, -9.7, -5.6, -2.7], "r²SCAN+rVV10": [1.89, 2.15, -9.5, -5.4, -2.5], "optB88-vdW": [1.78, 1.98, -7.7, -4.0, -1.3], "RPBE": [1.75, 2.01, -8.0, -4.2, -1.5], "bonds_at_the_saddle": "Ti–C 3.07 Å", "log10_prefactor": 13.5}, {"step": "SiH3N(CH3)2(g) → SiH3N(CH3)2*", "rev-vdW-DF2": [-1.65, 0.0, 5.0, 4.9, 4.9], "r²SCAN+rVV10": [-1.72, 0.0, 5.0, 4.9, 4.9], "optB88-vdW": [-1.6, 0.0, 5.0, 4.9, 4.9], "RPBE": [-0.42, 0.0, 2.9, 2.3, 2.0]}, {"step": "SiH3N(CH3)2* → SiH2N(CH3)2* + H*", "rev-vdW-DF2": [-0.24, 0.08, 13.0, 13.1, 13.1], "r²SCAN+rVV10": [-0.27, 0.11, 12.7, 12.8, 12.9], "optB88-vdW": [-0.2, 0.09, 12.9, 13.0, 13.1], "RPBE": [-0.18, 0.08, 13.0, 13.0, 13.1], "bonds_at_the_saddle": "Si–H 2.01 Å", "log10_prefactor": 13.8}, {"step": "SiH2N(CH3)2* → SiHN(CH3)2* + H*", "rev-vdW-DF2": [0.09, 0.29, 10.6, 11.1, 11.4], "r²SCAN+rVV10": [0.16, 0.34, 10.2, 10.7, 11.1], "optB88-vdW": [0.11, 0.34, 10.2, 10.7, 11.1], "RPBE": [0.14, 0.31, 10.5, 11.0, 11.3], "bonds_at_the_saddle": "Si–H 1.80 Å", "log10_prefactor": 13.7}, {"step": "SiHN(CH3)2* → SiN(CH3)2* + H*", "rev-vdW-DF2": [0.14, 0.51, 8.4, 9.2, 9.8], "r²SCAN+rVV10": [0.21, 0.61, 7.3, 8.3, 9.1], "optB88-vdW": [0.18, 0.56, 7.8, 8.8, 9.5], "RPBE": [0.26, 0.61, 7.3, 8.4, 9.1], "bonds_at_the_saddle": "Si–H 2.04 Å", "log10_prefactor": 13.7}, {"step": "SiN(CH3)2* → N(CH3)2* + Si*", "rev-vdW-DF2": [0.34, 0.83, 5.2, 6.7, 7.7], "r²SCAN+rVV10": [0.32, 0.96, 3.8, 5.5, 6.7], "optB88-vdW": [0.39, 0.84, 5.0, 6.5, 7.6], "RPBE": [0.3, 0.79, 5.6, 7.0, 8.0], "bonds_at_the_saddle": "N–Si 2.71 Å", "log10_prefactor": 13.9}, {"step": "N(CH3)2* → CH3NCH2* + H*", "rev-vdW-DF2": [0.1, 0.96, 4.1, 5.6, 6.7], "r²SCAN+rVV10": [0.16, 1.05, 3.1, 4.8, 6.0], "optB88-vdW": [0.2, 1.04, 3.2, 4.9, 6.1], "RPBE": [0.38, 1.08, 2.8, 4.5, 5.8], "bonds_at_the_saddle": "C–H 1.74 Å", "log10_prefactor": 14.1}, {"step": "CCHCHCHCC* + H* → CCHCHCHCHC*", "rev-vdW-DF2": [-0.48, 0.86, 4.6, 6.2, 7.2], "r²SCAN+rVV10": [-0.55, 0.88, 4.4, 6.0, 7.1], "optB88-vdW": [-0.51, 0.9, 4.1, 5.8, 6.9], "RPBE": [-0.61, 0.8, 5.2, 6.7, 7.7], "bonds_at_the_saddle": "C–H 1.63 Å", "log10_prefactor": 13.7}, {"step": "CCHCHCHCHC* → cyclo[CCCHCHCHCH]*", "rev-vdW-DF2": [0.08, 1.12, 2.1, 4.2, 5.6], "r²SCAN+rVV10": [0.1, 1.28, 0.4, 2.8, 4.4], "optB88-vdW": [0.04, 1.13, 2.0, 4.1, 5.6], "RPBE": [-0.34, 0.95, 4.0, 5.7, 6.9], "bonds_at_the_saddle": "C–C 1.90 Å", "log10_prefactor": 14.0}, {"step": "cyclo[CCCHCHCHCH]* + H* → cyclo[CCHCHCHCHCH]*", "rev-vdW-DF2": [-0.36, 0.6, 6.8, 8.0, 8.7], "r²SCAN+rVV10": [-0.41, 0.65, 6.3, 7.6, 8.4], "optB88-vdW": [-0.44, 0.57, 7.2, 8.3, 9.0], "RPBE": [-0.45, 0.5, 8.0, 8.9, 9.5], "bonds_at_the_saddle": "C–H 1.68 Å", "log10_prefactor": 13.3}, {"step": "cyclo[CCHCHCHCHCH]* + H* → C6H6*", "times": "2", "rev-vdW-DF2": [-0.13, 1.06, 3.0, 5.0, 6.4], "r²SCAN+rVV10": [-0.13, 1.11, 2.4, 4.5, 6.0], "optB88-vdW": [-0.23, 1.01, 3.5, 5.4, 6.7], "RPBE": [-0.58, 0.54, 8.5, 9.5, 10.2], "bonds_at_the_saddle": "C–H 1.72 Å", "log10_prefactor": 14.3}, {"step": "C6H6* → C6H6(g)", "times": "2", "rev-vdW-DF2": [0.65, 0.65, 9.1, 10.1, 10.8], "r²SCAN+rVV10": [0.69, 0.69, 8.6, 9.7, 10.4], "optB88-vdW": [0.73, 0.73, 8.2, 9.4, 10.1], "RPBE": [-0.22, 0.0, 13.0, 13.1, 13.1], "log10_prefactor": 15.7}, {"step": "CH3NCH2* → CH3NCH2(g)", "rev-vdW-DF2": [1.72, 1.72, 0.3, 3.3, 5.5], "r²SCAN+rVV10": [1.78, 1.78, -0.3, 2.9, 5.1], "optB88-vdW": [1.66, 1.66, 1.0, 3.9, 6.0], "RPBE": [0.65, 0.65, 11.7, 12.8, 13.1], "log10_prefactor": 18.5}, {"step": "Ti* → Ti(s)", "reaction_energy_eV": {"rev-vdW-DF2": -1.12, "r²SCAN+rVV10": -0.99, "optB88-vdW": -1.12, "RPBE": -1.08}}, {"step": "1/2 Ti(s) + Si* → 1/2 TiSi2(s)", "times": "2", "reaction_energy_eV": {"rev-vdW-DF2": -1.04, "r²SCAN+rVV10": -1.15, "optB88-vdW": -0.98, "RPBE": -1.05}}, {"step": "TiSi2(s) → TiSi(s) + Si*", "reaction_energy_eV": {"rev-vdW-DF2": 0.32, "r²SCAN+rVV10": 0.33, "optB88-vdW": 0.24, "RPBE": 0.34}}]}]}, "competing_reactions": {"fastest_steps_of_each_reactant_and_ligand": {"Ti(C6H6)2*": [{"step": "Ti(C6H6)2* → Ti(cyclo[CCHCHCHCHCH])(C6H6)* + H*", "values": "as above"}, {"step": "Ti(C6H6)2* → Ti(C6H6)2(g)", "rev-vdW-DF2": [1.03, 1.03, 6.4, 8.1, 9.3], "r²SCAN+rVV10": [1.09, 1.09, 5.7, 7.5, 8.8], "optB88-vdW": [1.11, 1.11, 5.5, 7.4, 8.7], "RPBE": [-0.09, 0.0, 13.0, 13.1, 13.1], "log10_prefactor": 17.1}, {"step": "Ti(C6H6)2* → Ti(C6H6)* + C6H6*", "note": "Its top is the highest of several saddles.", "rev-vdW-DF2": [-0.76, 0.58, 6.1, 7.2, 7.9], "r²SCAN+rVV10": [-0.77, 0.6, 6.0, 7.0, 7.8], "optB88-vdW": [-0.79, 0.55, 6.5, 7.5, 8.1], "RPBE": [-0.53, 1.05, 1.2, 3.1, 4.4], "bonds_at_the_saddle": "Ti–C 2.35 Å", "log10_prefactor": 12.3}], "SiH3N(CH3)2*": [{"step": "SiH3N(CH3)2* → SiH2N(CH3)2* + H*", "values": "as above"}, {"step": "SiH3N(CH3)2* → N(CH3)2* + SiH3*", "rev-vdW-DF2": [0.11, 0.58, 7.5, 8.5, 9.2], "r²SCAN+rVV10": [0.13, 0.63, 7.0, 8.1, 8.8], "optB88-vdW": [0.16, 0.56, 7.7, 8.6, 9.3], "RPBE": [0.12, 0.58, 7.5, 8.5, 9.2], "bonds_at_the_saddle": "N–Si 2.41 Å", "log10_prefactor": 13.6}, {"step": "SiH3N(CH3)2* → SiH3N(CH3)2(g)", "rev-vdW-DF2": [1.65, 1.65, 1.9, 4.8, 6.9], "r²SCAN+rVV10": [1.72, 1.72, 1.2, 4.2, 6.3], "optB88-vdW": [1.6, 1.6, 2.5, 5.3, 7.2], "RPBE": [0.42, 0.42, 13.0, 13.1, 13.1], "log10_prefactor": 19.3}], "C6H6*": [{"step": "C6H6* → C6H6(g)", "values": "as above"}, {"step": "C6H6* → cyclo[CCHCHCHCHCH]* + H*", "rev-vdW-DF2": [0.13, 1.19, 1.9, 3.8, 5.2], "r²SCAN+rVV10": [0.13, 1.24, 1.4, 3.4, 4.8], "optB88-vdW": [0.23, 1.24, 1.4, 3.4, 4.8], "RPBE": [0.58, 1.13, 2.6, 4.4, 5.7], "bonds_at_the_saddle": "C–H 1.72 Å", "log10_prefactor": 14.3}]}, "the_precursor_alone": {"about": "One dose and purge of the precursor on the clean face at 400 °C, in rev-vdW-DF2's simulation.", "gases_given_off_less_taken_up_per_nm2": {"H2(g)": 3.9, "Ti(C6H6)2(g)": -1.7, "C2H2(g)": 0.026, "C6H6(g)": 0.025}, "left_on_each_nm2": {"Ti(cyclo[CCHCHCHCHCH])*": 1.7, "CCHCHCHCC*": 1.3, "CCC*": 0.71, "Si*": 0.31}, "one_of_its_routes": "Ti(C6H6)2(g) → Ti(cyclo[CCHCHCHCHCH])* + CCHCHCHCC* + 2 H2(g)", "steps": [{"step": "Ti(C6H6)2(g) → Ti(C6H6)2*", "values": "as above"}, {"step": "Ti(C6H6)2* → Ti(cyclo[CCHCHCHCHCH])(C6H6)* + H*", "values": "as above"}, {"step": "Ti(cyclo[CCHCHCHCHCH])(C6H6)* → Ti(C6H6)* + cyclo[CCHCHCHCHCH]*", "values": "as above"}, {"step": "Ti(C6H6)* → Ti(cyclo[CCHCHCHCHCH])* + H*", "values": "as above"}, {"step": "cyclo[CCHCHCHCHCH]* → cyclo[CCCHCHCHCH]* + H*", "values": "as above"}, {"step": "cyclo[CCCHCHCHCH]* → CCHCHCHCHC*", "values": "as above"}, {"step": "CCHCHCHCHC* → CCHCHCHCC* + H*", "values": "as above"}, {"step": "2 H* → H2*", "times": "2", "values": "as above"}, {"step": "H2* → H2(g)", "times": "2", "values": "as above"}]}, "by_thermodynamics": {"about": "Each reactant's most favourable overall reaction by itself or with the film, whatever its rate, among the calculated solids and this network's gases, by rev-vdW-DF2's free energy at 300 °C.", "Ti(C6H6)2": {"reaction": "22 TiSi(s) + Ti(C6H6)2(g) → 11 TiSi2(s) + 12 TiC(s) + 6 H2(g)", "electronic energy, and free energy at 200, 300 and 400 °C with each gas at 1 bar, in eV": {"rev-vdW-DF2": [-7.41, -11.7, -12.28, -12.86], "r²SCAN+rVV10": [-7.01, -11.31, -11.89, -12.47], "optB88-vdW": [-7.1, -11.39, -11.97, -12.55], "RPBE": [-2.75, -7.04, -7.62, -8.2]}, "agreement": "The functionals agree on the sign at 300 °C, where they differ by up to 4.66 eV, or 43% of its mean size."}, "SiH3N(CH3)2": {"reaction": "7 TiSi(s) + SiH3N(CH3)2(g) → 4 TiSi2(s) + 2 TiC(s) + TiN(s) + 9/2 H2(g)", "electronic energy, and free energy at 200, 300 and 400 °C with each gas at 1 bar, in eV": {"rev-vdW-DF2": [-2.38, -4.92, -5.29, -5.67], "r²SCAN+rVV10": [-2.02, -4.55, -4.92, -5.3], "optB88-vdW": [-2.13, -4.67, -5.04, -5.42], "RPBE": [-0.84, -3.38, -3.75, -4.13]}, "agreement": "The functionals agree on the sign at 300 °C, where they differ by up to 1.54 eV, or 32% of its mean size."}}, "decomposition_in_the_gas": {"method": "Single points in Gaussian bases in our DFT code, on PBE0-D3(BJ) structures, for the single steps that a search with the learned potential OrbMol-v2 found likeliest. Saddles have transition-state theory's rates, and bonds that break without one a ceiling, from rejoining at every collision. The rates are for 10 Pa of the vapour in 100 Pa of N2, and are forward ones alone, so less is lost where the products rejoin. Surfaces, chains and routes of several steps aren't counted, and can be far faster. Against 5 measured rates of silanes' and aluminium alkyls' eliminations at high pressure, the rates were off by a mean factor of 18.1 in ωB97M-V, 19.8 in PBE0-D3(BJ) and 86.0 in r²SCAN-D4. As free-energy barriers, in ωB97M-V, 8 differences between them of over 0.2 eV (0.68 on average) were 29% off, and 100% had the right sign. So ωB97M-V missed our pass mark (tenfold, with differences under 50% off and 85% right in sign). No transition metal's rate was checked, nor the slowing at low pressure. These rates aren't in the simulation.", "Ti(C6H6)2": {"fastest_at_400_°C": "Ti(C6H6)2 → Ti(C6H6) + C6H6", "doubts": ["Some of these results are doubtful; see the notes after them."], "log10 of a ceiling on the calculated channels' forward rate per second at 200, 300 and 400 °C": {"ωB97M-V": [-10.7, -5.3, -1.5], "PBE0-D3(BJ)": [-13.1, -7.3, -3.2], "r²SCAN-D4": [-14.2, -8.2, -4.0], "ωB97M(2)": [-18.5, -11.7, -7.0], "CCSD(T)": [-18.9, -12.1, -7.3]}, "notes_on_the_results": {"doubts": ["The fastest channel, Ti(C6H6)2 → Ti(C6H6) + C6H6, needs a change of spin, so its real rate may be lower by many powers of ten.", "ωB97M-V's energy of Ti(C6H6)2 → Ti(C6H6) + C6H6 is 75 kJ/mol below CCSD(T)'s 360 (both electronic), so the main value is unsure.", "The energy of Ti(C6H6)2 → Ti(C6H6) + C6H6 by ωB97M(2) lies 39 kJ/mol outside the other functionals' 286 to 318 (all electronic). Either side may be wrong."]}}, "SiH3N(CH3)2": {"fastest_at_400_°C": "SiH3N(CH3)2 → SiHN(CH3)2 + H2", "log10 of the calculated channels' forward rate per second at 200, 300 and 400 °C": {"ωB97M-V": [-14.8, -9.8, -6.3], "PBE0-D3(BJ)": [-13.4, -8.7, -5.3], "r²SCAN-D4": [-12.9, -8.3, -4.9], "ωB97M(2)": [-15.8, -10.6, -7.0], "CCSD(T)": [-15.0, -10.0, -6.5]}}}}, "simulated_growth": {"about": "Simulated every 25 °C. Growth is the metal's atoms a nm² in the last cycle, and counts from 0.15. It's unlimited, as in chemical vapour deposition, if it's over 30 or if a dose of the precursor by itself still deposits over a quarter as much after 200 to 1,900 s of it, on the shared steps, which lack any traps or routes that this cycle's add. That deposit may then still be changing, by tenfold or more. What one reactant deposits otherwise is named at about that share, and etching is a net loss of the metal. Such rates assume an endless supply of gas. Self-limited growth needn't be saturated, since the cycle may clear the residues that stop a reactant by itself. A window is where growth is self-limited, the metal's share of the deposit is within 9 at.% of the film's, the precursor doesn't go on depositing with its residues, and no foreign solid is named. One is named only if it's favoured at the end of every dose (in unlimited growth, of the precursor's), among the elements and the incomplete set of compounds, nearly all binary, that were calculated. The face also has to hold over one atom a nm² of each of its foreign elements, even if only in whole ligands, so a solid may be favoured within a window too. Of several, the one that gains most for each of its atoms is named, though another may be more stable. All four functionals put every checked deposition from a halide, a carbonyl or RuO4 too far uphill, by about half of its enthalpy's mean size, so a lack of growth, or etching, may be false even where they agree.", "doubt": "The precursor's carbon has no sink in the model's main runs, so any that stays shuts the face, and limits the growth by assumption. A lack of deposition by the precursor alone, or a window's upper end, is therefore no sign that it's stable. In the other limit, if its carbon can also become graphite with no barrier, which may be too easy, the precursor alone first goes on depositing at 425 °C in rev-vdW-DF2. Only bare C atoms and chains become graphite, so any other fragments can jam the face, and delay that by over 100 K.", "rev-vdW-DF2": {"outcomes": {"50 to 150 °C": "no growth of TiSi, with solid SiC favoured", "175 to 650 °C": "no growth of TiSi, with solid C favoured"}, "°C": [100, 150, 200, 250, 300, 350, 400], "Ti in a cycle": [0, 0, 0, 0, 0, 0, 0], "Si in a cycle": [0, 0, 0, 0, 0, 0.0058, 0], "Ti from the precursor alone, with no sink for its carbon": [0, 0, 0, 0, 0, 0, 0.015], "Ti from the precursor alone, if its residues can form solids, and its carbon graphite, with no barrier": [0, 0, 0, 0, 0, 0, 0.042], "still_changing_in_the_last_cycle": "375 to 400 °C", "C left in broken ligands by its first dose": [21, 21, 21, 21, 21, 21, 20], "at_400_°C_where_the_cycles_give_no_growth": {"left_on_each_nm2": {"Si*": 14, "CCC*": 4.0, "CCHCHCHCC*": 1.1}}}, "r²SCAN+rVV10": {"outcomes": {"50 to 375 °C": "no growth of TiSi, with solid SiC favoured", "400 to 600 °C": "no growth of TiSi, with solid C favoured", "625 to 650 °C": "no growth of TiSi, with solid SiC favoured"}, "°C": [100, 150, 200, 250, 300, 350, 400], "Ti in a cycle": [0, 0, 0, 0, 0, 0, 0], "Si in a cycle": [0, 0, 0, 0, 0, 0.0079, 0], "Ti from the precursor alone, with no sink for its carbon": [0, 0, 0, 0, 0, 0, 0.018], "Ti from the precursor alone, if its residues can form solids, and its carbon graphite, with no barrier": [0, 0, 0, 0, 0, 0, 0.06], "still_changing_in_the_last_cycle": "375 °C", "C left in broken ligands by its first dose": [16, 21, 21, 21, 21, 21, 20], "at_400_°C_where_the_cycles_give_no_growth": {"left_on_each_nm2": {"Si*": 15, "CCC*": 4.0, "CCHCHCHCC*": 1.1}}}, "optB88-vdW": {"outcomes": {"50 to 300 °C": "no growth of TiSi, with solid SiC favoured", "325 to 400 °C": "no growth of TiSi, with solid C favoured", "425 °C": "no growth of TiSi, with solid SiC favoured", "450 °C": "no growth of TiSi, with solid C favoured", "475 to 525 °C": "no growth of TiSi, with solid SiC favoured", "550 °C": "no growth of TiSi, with solid C favoured", "575 to 650 °C": "no growth of TiSi, with solid SiC favoured"}, "°C": [100, 150, 200, 250, 300, 350, 400], "Ti in a cycle": [0, 0, 0, 0, 0, 0, 0], "Si in a cycle": [0, 0, 0, 0, 0.007, 0, 0], "Ti from the precursor alone, with no sink for its carbon": [0, 0, 0, 0, 0, 0.02, 0], "Ti from the precursor alone, if its residues can form solids, and its carbon graphite, with no barrier": [0, 0, 0, 0, 0, 0.062, 0.97], "still_changing_in_the_last_cycle": "325 °C", "C left in broken ligands by its first dose": [20, 21, 21, 21, 20, 20, 20], "at_400_°C_where_the_cycles_give_no_growth": {"left_on_each_nm2": {"Si*": 14, "CCC*": 5.2, "CCHCHCHCC*": 0.1}}}, "RPBE": {"outcomes": {"50 to 650 °C": "no growth of TiSi"}, "°C": [100, 150, 200, 250, 300, 350, 400], "Ti in a cycle": [0, 0, 0, 0, 0, 0, 0], "Si in a cycle": [0, 0, 0, 0, 0, 0, 0], "Ti from the precursor alone, with no sink for its carbon": [0, 0, 0, 0, 0, 0, 0], "Ti from the precursor alone, if its residues can form solids, and its carbon graphite, with no barrier": [0, 0, 0, 0, 0, 0, 0], "C left in broken ligands by its first dose": [0, 0, 0, 0, 0, 0, 0], "at_400_°C_where_the_cycles_give_no_growth": {"left_on_each_nm2": {"Si*": 14}, "most_limiting_step": "Ti(C6H6)2* → Ti(C6H6)* + C6H6*, in the dose and purge of Ti(C6H6)2. Its barrier on the bare face is 1.05 eV. Made ten times faster both ways, it raises the growth a few cycles later from 1.2e-08 to 7.1e-08, the most of 35 tried that pile up no residue. Over the last 20 of 200 more cycles the mean growth is 7.9e-08 with that haste, and 1.2e-08 without."}}, "rev-vdW-DF2, if every adsorbate crowds every other": {"50 to 100 °C": "no growth of TiSi, with solid SiC favoured", "125 °C": "no growth of TiSi", "150 to 350 °C": "no growth of TiSi, with solid SiC favoured", "375 to 650 °C": "no growth of TiSi, with solid C favoured"}}, "one_simulated_cycle": {"about": "Cycle 100 of rev-vdW-DF2's simulation at 400 °C, on each nm². Only the largest amounts are given.", "doses": [{"dose": "Ti(C6H6)2", "gases_given_off_less_taken_up": {}, "left_after_its_purge": {"Si*": 14, "CCC*": 4.0, "CCHCHCHCC*": 1.1}, "change_in_solids": {}}, {"dose": "SiH3N(CH3)2", "gases_given_off_less_taken_up": {"H2(g)": 0.0053}, "left_after_its_purge": {"Si*": 14, "CCC*": 4.0, "CCHCHCHCC*": 1.1}, "change_in_solids": {}}]}, "simulated_window_up_to_400_°C": {"rev-vdW-DF2": "none", "r²SCAN+rVV10": "none", "optB88-vdW": "none", "RPBE": "none", "agreement": "No functional has one.", "rev-vdW-DF2, if every adsorbate crowds every other": "none"}}